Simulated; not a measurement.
{"material": "Pd(111) on SrO-ended SrTiO₃(001) (cubic perovskite structure)", "family": "metal films on oxides and halides", "design": {"metal": "Pd(111)", "substrate": "SrTiO3(001):SrO"}, "interface": "Pd(111) on SrO-ended SrTiO₃(001) (cubic perovskite structure)", "metal_structure": "fcc", "model": "A clean film on a clean face, at 0 K. It is strained to a common cell with at least six of its atoms to a layer, and never to a smaller one or a multiple of that, even where the two lattices match, so it usually meets the face at many different sites. The work of adhesion is the work to part them, or twice the metal's surface energy if that is less. The contact angle follows from it by the Young–Dupré equation.", "method": "r²SCAN+rVV10 with PAW at 450 eV, in the DFT code. The learned potential PET-MAD searched for the face's reconstruction and the film's placing, and DFT relaxed the lowest that it found, with the ceramic's lower half held and the film's outer layers rigid. There is no dipole correction. Each material's crystal and surface energy, and an insulator's band edges, were calculated once beforehand, and aren't among this design's timed runs.", "check_against_measurements": {"summary": "The work of adhesion was compared with published wetting, mostly read at second hand (Harding 1970, Ogino 1973, Li 1992, Gladkikh 2015, and others). Nearly all is of liquid drops, whose works were divided by 0.78, the median ratio of the liquids' measured tensions to the calculated surface energies. On 46 pairs, changes were 0.73 J/m² off, against 0.84 for predicting none, but changes of substrate alone were no better than predicting none, and Fe, Co and Ni on silica came out about 1 J/m² too low. So the least change is supported only for a change of metal. A single contact angle, fitted to all pairs, does better, at 0.60. Pairs that reacted in the laboratory were left out, though some are allowed here, such as Ti on MgO. The angle was not scored, and the height and the barrier are unchecked. Three pairs that were found later, on Y₂O₃ and BaTiO₃, were missed by 0.4 to 0.6 J/m², and leave those figures nearly as they are. Only 16 of the listed crystals were compared, so the rest are unchecked, as are films of Sb, Bi and compounds.", "properties": {"work of adhesion": {"bar": "missed, with an error in a change of 0.73 J/m² where at most 0.45 was allowed, and 73% of signs right where 80% were needed", "least_change_taken_as_resolved": "0.8 J/m²"}}, "failed": {"a work of adhesion's change between two substrates": "an error in a change of 0.68 J/m², against a bar of 0.45 and 0.60 for predicting no change"}}, "warnings": ["There is no Hubbard U, and no spin unless the metal is a magnet, so electrons that pass to the oxide's cations are poorly described."], "work_of_adhesion_J_per_m2": 1.03, "work_to_part_J_per_m2": 1.03, "work_to_part_before_sides_relax_J_per_m2": 1.2, "work_to_part_by_PET_MAD_J_per_m2": 0.75, "given_back_as_sides_relax_J_per_m2": {"film": 0.11, "ceramic": 0.05}, "contact_angle_degrees": 117, "metal_surface_energy_J_per_m2": 1.89, "ceramic_surface_energy_mean_of_both_faces_J_per_m2": 1.43, "first_layer_above_highest_ceramic_atom_angstrom": 2.49, "first_layer_to_nearest_ceramic_atom": {"Pd–Sr": {"least_angstrom": 2.93, "mean_angstrom": 3.19, "film_atoms": 12, "film_atoms_near_the_least": 10, "near_means_within_angstrom": 0.35}, "Pd–O": {"least_angstrom": 2.16, "mean_angstrom": 3.01, "film_atoms": 12, "film_atoms_near_the_least": 2, "near_means_within_angstrom": 0.35}, "Pd–Ti": {"least_angstrom": 4.2, "mean_angstrom": 4.75, "film_atoms": 12, "film_atoms_near_the_least": 2, "near_means_within_angstrom": 0.35}}, "in_the_top_angstrom_of_a_cell_of_the_bare_face": "1 O and 1 Sr", "area_angstrom2": 75.9, "film_principal_strains": [0.0014, -0.0364], "angle_as_laid_between_film_shortest_in_plane_bond_and_face_shortest_repeat_degrees": 14.0, "k_mesh": [5, 2, 1], "electron_barrier_with_HSE06_edges_eV": 1.74, "ceramic_HSE06_gap_on_its_mesh_eV": 3.36, "barrier_range_over_the_middle_atoms_eV": 0.34, "barrier_definition": "The bulk's HSE06 conduction edge, lined up on the electrostatic potential at the slab's middle atoms, less the slab's r²SCAN+rVV10 Fermi level. The range is the span of those atoms' line-ups. That span is between single sites of a thin, relaxed slab, and isn't the mean's error. In 173 test designs the innermost atoms alone moved the mean by at most about 0.25 eV.", "bulk_HSE06_and_r2SCAN_edges_seconds_on_16_CPUs": 19, "structure_relaxed_by_PET_MAD": {"cell_angstrom": [[3.897, 3.897, 0.0], [-11.691, 7.794, 0.0], [0.0, 0.0, 30.298]], "elements": ["Sr", "Sr", "Sr", "Sr", "Sr", "O", "O", "O", "O", "O", "Ti", "Ti", "Ti", "Ti", "Ti", "O", "O", "O", "O", "O", "O", "O", "O", "O", "O", "Sr", "Sr", "Sr", "Sr", "Sr", "O", "O", "O", "O", "O", "Ti", "Ti", "Ti", "Ti", "Ti", "O", "O", "O", "O", "O", "O", "O", "O", "O", "O", "Sr", "Sr", "Sr", "Sr", "Sr", "O", "O", "O", "O", "O", "Ti", "Ti", "Ti", "Ti", "Ti", "O", "O", "O", "O", "O", "O", "O", "O", "O", "O", "Pd", "Pd", "Pd", "Pd", "Pd", "Pd", "Pd", "Pd", "Pd", "Pd", "Pd", "Pd", "Pd", "Pd", "Pd", "Pd", "Pd", "Pd", "Pd", "Pd", "Pd", "Pd", "Pd", "Pd", "Pd", "Pd", "Pd", "Pd", "Pd", "Pd", "Pd", "Pd", "Pd", "Pd", "Pd", "Pd", "Pd", "Pd", "Pd", "Pd", "Pd", "Pd", "Pd", "Pd", "Pd", "Pd", "Pd", "Pd"], "positions_angstrom": [[-7.809, 7.805, 15.108], [-3.899, 3.893, 15.151], [-3.904, 7.795, 15.141], [-11.69, 7.787, 15.066], [0.013, 3.879, 15.124], [-5.814, 5.816, 15.215], [-1.88, 1.886, 15.315], [-1.993, 5.894, 15.219], [-5.888, 9.794, 15.318], [1.954, 1.944, 15.202], [-5.839, 5.835, 13.382], [-1.952, 1.949, 13.354], [-1.961, 5.853, 13.387], [-5.845, 9.739, 13.332], [-9.747, 9.743, 13.361], [-7.806, 5.847, 13.322], [0.016, 5.841, 13.341], [-3.896, 5.842, 13.247], [-7.785, 9.74, 13.271], [-0.001, 1.947, 13.267], [-5.846, 7.808, 13.325], [-1.942, 3.882, 13.34], [-5.843, 3.897, 13.247], [-9.739, 7.786, 13.269], [1.95, 3.9, 13.269], [-7.79, 7.788, 11.32], [-3.904, 3.903, 11.323], [-3.887, 7.782, 11.321], [-0.004, 0.003, 11.315], [-0.006, 3.902, 11.323], [-5.867, 5.867, 11.304], [-1.96, 1.959, 11.34], [-1.924, 5.821, 11.308], [-5.836, 9.732, 11.34], [1.952, 1.946, 11.299], [-5.846, 5.846, 9.406], [-1.949, 1.949, 9.406], [-1.949, 5.846, 9.406], [-5.846, 9.743, 9.406], [1.948, 1.949, 9.406], [-7.794, 5.846, 9.406], [0.0, 5.846, 9.406], [-3.897, 5.846, 9.406], [-7.794, 9.743, 9.406], [0.0, 1.949, 9.406], [-5.846, 7.794, 9.406], [-1.949, 3.897, 9.406], [-5.846, 3.897, 9.406], [-9.743, 7.794, 9.406], [1.948, 3.897, 9.406], [-7.781, 7.809, 7.338], [-3.884, 3.912, 7.338], [-3.884, 7.809, 7.338], [0.014, 0.015, 7.338], [0.014, 3.912, 7.338], [-5.857, 5.836, 7.431], [-1.96, 1.939, 7.431], [-1.96, 5.836, 7.431], [-5.857, 9.734, 7.431], [1.937, 1.939, 7.431], [-5.798, 5.894, 5.595], [-1.901, 1.997, 5.595], [-1.901, 5.894, 5.595], [-5.798, 9.791, 5.595], [1.996, 1.997, 5.595], [-7.84, 5.808, 5.501], [-0.046, 5.808, 5.501], [-3.943, 5.808, 5.501], [-7.84, 9.705, 5.501], [-0.046, 1.911, 5.501], [-5.888, 7.754, 5.5], [-1.991, 3.857, 5.5], [-1.991, 7.754, 5.5], [-9.785, 7.754, 5.5], [1.906, 3.857, 5.5], [-0.264, 6.11, 18.0], [-7.388, 15.197, 18.073], [-2.838, 6.751, 17.98], [1.698, 8.073, 17.998], [-9.387, 13.3, 17.506], [-6.072, 9.982, 17.476], [-1.56, 11.306, 17.991], [-0.918, 8.728, 18.004], [-8.706, 10.653, 17.917], [-4.151, 11.957, 18.067], [-3.499, 9.367, 17.988], [-6.743, 12.618, 17.913], [0.207, 7.6, 20.283], [-10.806, 12.799, 20.254], [-2.399, 8.242, 20.29], [-1.725, 5.634, 20.301], [-8.889, 14.716, 20.253], [-5.662, 11.474, 20.232], [-5.002, 8.912, 20.219], [-0.436, 10.206, 20.29], [-8.246, 12.157, 20.165], [-7.565, 9.572, 20.232], [-3.044, 10.85, 20.317], [-6.268, 14.074, 20.299], [0.682, 9.076, 22.551], [1.331, 6.478, 22.551], [-1.916, 9.725, 22.551], [-1.267, 7.127, 22.551], [-0.618, 4.529, 22.551], [-5.164, 12.973, 22.551], [-4.515, 10.375, 22.551], [-3.865, 7.777, 22.551], [-7.762, 13.622, 22.551], [-7.113, 11.024, 22.551], [-6.463, 8.426, 22.551], [-9.711, 11.674, 22.551], [-0.184, 6.044, 24.798], [-7.329, 15.138, 24.798], [-2.782, 6.694, 24.798], [1.764, 7.993, 24.798], [-9.278, 13.189, 24.798], [-6.03, 9.942, 24.798], [-1.484, 11.241, 24.798], [-0.834, 8.643, 24.798], [-8.628, 10.591, 24.798], [-4.082, 11.89, 24.798], [-3.432, 9.292, 24.798], [-6.68, 12.54, 24.798]]}, "structure_relaxed_by_DFT": {"cell_angstrom": [[3.897, 3.897, 0.0], [-11.691, 7.794, 0.0], [0.0, 0.0, 30.298]], "elements": ["Sr", "Sr", "Sr", "Sr", "Sr", "O", "O", "O", "O", "O", "Ti", "Ti", "Ti", "Ti", "Ti", "O", "O", "O", "O", "O", "O", "O", "O", "O", "O", "Sr", "Sr", "Sr", "Sr", "Sr", "O", "O", "O", "O", "O", "Ti", "Ti", "Ti", "Ti", "Ti", "O", "O", "O", "O", "O", "O", "O", "O", "O", "O", "Sr", "Sr", "Sr", "Sr", "Sr", "O", "O", "O", "O", "O", "Ti", "Ti", "Ti", "Ti", "Ti", "O", "O", "O", "O", "O", "O", "O", "O", "O", "O", "Pd", "Pd", "Pd", "Pd", "Pd", "Pd", "Pd", "Pd", "Pd", "Pd", "Pd", "Pd", "Pd", "Pd", "Pd", "Pd", "Pd", "Pd", "Pd", "Pd", "Pd", "Pd", "Pd", "Pd", "Pd", "Pd", "Pd", "Pd", "Pd", "Pd", "Pd", "Pd", "Pd", "Pd", "Pd", "Pd", "Pd", "Pd", "Pd", "Pd", "Pd", "Pd", "Pd", "Pd", "Pd", "Pd", "Pd", "Pd"], "positions_angstrom": [[-7.796, 7.796, 15.07], [-3.899, 3.899, 15.086], [-3.894, 7.79, 15.079], [-11.687, 7.789, 15.033], [0.005, 3.891, 15.078], [-5.816, 5.815, 15.208], [-1.89, 1.893, 15.333], [-1.99, 5.885, 15.211], [-5.891, 9.79, 15.336], [1.948, 1.944, 15.2], [-5.837, 5.836, 13.345], [-1.946, 1.946, 13.302], [-1.955, 5.852, 13.348], [-5.844, 9.741, 13.292], [-9.743, 9.742, 13.34], [-7.809, 5.846, 13.316], [0.015, 5.842, 13.327], [-3.898, 5.844, 13.236], [-7.786, 9.74, 13.271], [-0.006, 1.948, 13.267], [-5.847, 7.808, 13.317], [-1.946, 3.882, 13.325], [-5.845, 3.896, 13.236], [-9.741, 7.785, 13.269], [1.948, 3.902, 13.27], [-7.791, 7.791, 11.295], [-3.906, 3.906, 11.297], [-3.885, 7.782, 11.295], [-0.001, 0.001, 11.292], [-0.003, 3.899, 11.297], [-5.871, 5.87, 11.318], [-1.958, 1.957, 11.352], [-1.924, 5.82, 11.319], [-5.839, 9.734, 11.351], [1.949, 1.947, 11.312], [-5.846, 5.846, 9.406], [-1.949, 1.949, 9.406], [-1.949, 5.846, 9.406], [-5.846, 9.743, 9.406], [1.948, 1.949, 9.406], [-7.794, 5.846, 9.406], [0.0, 5.846, 9.406], [-3.897, 5.846, 9.406], [-7.794, 9.743, 9.406], [0.0, 1.949, 9.406], [-5.846, 7.794, 9.406], [-1.949, 3.897, 9.406], [-5.846, 3.897, 9.406], [-9.743, 7.794, 9.406], [1.948, 3.897, 9.406], [-7.781, 7.809, 7.338], [-3.884, 3.912, 7.338], [-3.884, 7.809, 7.338], [0.014, 0.015, 7.338], [0.014, 3.912, 7.338], [-5.857, 5.836, 7.431], [-1.96, 1.939, 7.431], [-1.96, 5.836, 7.431], [-5.857, 9.734, 7.431], [1.937, 1.939, 7.431], [-5.798, 5.894, 5.595], [-1.901, 1.997, 5.595], [-1.901, 5.894, 5.595], [-5.798, 9.791, 5.595], [1.996, 1.997, 5.595], [-7.84, 5.808, 5.501], [-0.046, 5.808, 5.501], [-3.943, 5.808, 5.501], [-7.84, 9.705, 5.501], [-0.046, 1.911, 5.501], [-5.888, 7.754, 5.5], [-1.991, 3.857, 5.5], [-1.991, 7.754, 5.5], [-9.785, 7.754, 5.5], [1.906, 3.857, 5.5], [-0.285, 6.127, 17.886], [-7.404, 15.214, 17.982], [-2.855, 6.768, 17.885], [1.682, 8.094, 17.886], [-9.402, 13.312, 17.481], [-6.096, 10.007, 17.475], [-1.576, 11.319, 17.884], [-0.936, 8.745, 17.895], [-8.728, 10.667, 17.849], [-4.168, 11.977, 17.976], [-3.511, 9.385, 17.88], [-6.755, 12.642, 17.843], [0.202, 7.605, 20.161], [-10.811, 12.808, 20.14], [-2.399, 8.244, 20.174], [-1.731, 5.642, 20.19], [-8.898, 14.722, 20.139], [-5.665, 11.474, 20.124], [-5.002, 8.912, 20.112], [-0.437, 10.206, 20.175], [-8.254, 12.165, 20.065], [-7.564, 9.574, 20.128], [-3.038, 10.844, 20.2], [-6.271, 14.077, 20.199], [0.686, 9.069, 22.435], [1.335, 6.471, 22.435], [-1.912, 9.718, 22.435], [-1.263, 7.12, 22.435], [-0.614, 4.522, 22.435], [-5.16, 12.966, 22.435], [-4.511, 10.368, 22.435], [-3.861, 7.77, 22.435], [-7.758, 13.615, 22.435], [-7.109, 11.017, 22.435], [-6.459, 8.419, 22.435], [-9.707, 11.667, 22.435], [-0.18, 6.038, 24.682], [-7.325, 15.131, 24.682], [-2.778, 6.687, 24.682], [1.768, 7.986, 24.682], [-9.274, 13.182, 24.682], [-6.026, 9.935, 24.682], [-1.48, 11.234, 24.682], [-0.83, 8.636, 24.682], [-8.624, 10.584, 24.682], [-4.077, 11.883, 24.682], [-3.428, 9.285, 24.682], [-6.676, 12.533, 24.682]]}, "run_times": ["search of a film's placings with PET-MAD (123 atoms): 88 s on 16 vCPUs (AMD EPYC).", "r²SCAN+rVV10 relaxation of a slab, 5 runs (48 to 123 atoms): 54 to 611 s each on 16 vCPUs (AMD EPYC, Intel Xeon).", "r²SCAN+rVV10 levels of a slab (123 atoms): 125 s on 16 vCPUs (AMD EPYC)."]}